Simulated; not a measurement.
{"formula": "ZnAlAsS", "space_group": "R3m", "property": "point defect", "of": {"defect": "S vacancy"}, "method": {"name": "DD-RSH-CAM supercell at one k-point, with the atoms held where r²SCAN left them after a search in PBEsol, and corrected for its size", "program": "VASP 6.6.1, with our DFT code for the band gap and the permittivities, and pydefect 0.10.1 for the correction", "known_error": "Seven anion vacancies' levels were 0.2 eV from measured ones on average."}, "notes": ["Charges from +2 to −4 were calculated, in a supercell of 48 atoms whose images lie 10.4 Å apart. There, at one mean-value k-point, away from Γ, VASP relaxed 19 defect structures with PBEsol, and then, with r²SCAN, the best at each charge that the defect held. A relaxation stops, often at its first step in the second functional, once it is predicted to gain under 4 meV more in the first or 8 meV in the second, and that gain is counted. One that runs out of steps may have up to 50 meV left. The size correction (after Kumagai and Oba) uses a static permittivity of 9.5 to 9.9 by axis.", "Only the nearest neighbours are listed, so longer bonds may be left out.", "The remaining notes are on the crystal's structure and ground state.", "The gap in r²SCAN is typically 20 to 30% too narrow, by our tests."], "structure": {"cell": {"a": 3.932, "c": 19.068}, "sites": [["Zn", "3a", 0, 0, 0], ["Al", "3a", 0, 0, 0.4972], ["As", "3a", 0, 0, 0.8733], ["S", "3a", 0, 0, 0.3762]], "relaxed_in": "r²SCAN", "starting_structure": "a calculated one from the Alexandria database"}, "values": {"host_band_gap_eV": 2.64, "stable_charges": [2, 0, -2], "further_charges_may_be_stable": true, "transition_levels": [{"charges": "+2/0", "above_valence_band_eV": 0.97, "below_conduction_band_eV": 1.67}, {"charges": "0/-2", "above_valence_band_eV": 2.19, "below_conduction_band_eV": 0.46}]}, "ground_state": {"method": "r²SCAN", "program": "our DFT code", "energy_above_hull_meV_per_atom": 3, "magnetic_order": "none"}, "notes_on_the_results": {"notes": ["VASP then ran DD-RSH-CAM on six of the defect's structures and on the perfect cell, with the atoms held. Those are the states that were stable in r²SCAN or might become so, and the hybrid hasn't tested any other charge. The valence-band top is the perfect cell's highest level, moved by r²SCAN's step from its k-point to the true top, and the gap of 2.6 eV is DD-RSH-CAM's by our DFT code. DD-RSH-CAM's share of exact exchange falls from 100% at short range to 15% at long range, which is the inverse of the crystal's electronic permittivity, and is half way between at 0.4 Å.", "As the Fermi level rises through the gap, the defect's charge goes from +2 to 0, then −2. (+2/0) lies 0.97 eV above the valence-band top and 1.67 eV below the conduction-band bottom. It takes more than one electron at once (negative U), and there the charge +1 lies 0.18 eV higher. (0/−2) lies 2.19 eV above the valence-band top and 0.46 eV below the conduction-band bottom. It takes more than one electron at once, but there the charge −1 lies 0.01 eV higher, so near that a negative U isn't shown.", "Counting from the valence-band top, the study from r²SCAN's energies, in HSE06's gap of 2.3 eV, has (+2/0) at 0.77 eV; (0/−2) at 1.83 eV. That puts (+2/0) 1.50 eV and (0/−2) 0.44 eV below HSE06's conduction-band bottom.", "At a charge of +2, its nearest Al (at first 2.31 Å away) moves about 0.5 Å outwards, and its 3 nearest Zn (at first 2.41 Å away) move about 0.6 Å outwards. At a charge of 0, its nearest Al (at first 2.31 Å away) moves about 0.4 Å inwards, and its 3 nearest Zn (at first 2.41 Å away) move by up to 0.5 Å outwards and 0.6 Å inwards. At a charge of −2, one Zn atom nearby moves 1.0 Å, and then has 1 Zn at 2.45 Å, 1 S at 2.46 Å and 1 As at 2.52 Å, while 2 other Zn atoms move 0.5 to 0.6 Å."]}, "run_times": {"this_property": ["Our DFT code, r²SCAN DFPT permittivity and Born charges with their ground state (4 atoms, 196 k-points, further k-points of its own for the field's response): 17 s on 4 vCPUs (AMD EPYC).", "Our DFT code, RPA@r²SCAN dielectric matrix at one q-point with its ground state (4 atoms, 4 k-points, 764 empty bands, 150 eV screening cutoff): 8 s on 4 vCPUs (Intel Xeon).", "Our DFT code, DD-RSH-CAM single point (4 atoms, 108 k-points): 12 s on 16 vCPUs (Intel Xeon).", "Our DFT code, r²SCAN single point (4 atoms, 108 k-points): 5 s on 4 vCPUs (AMD EPYC).", "Our DFT code, HSE06 single point (4 atoms, 108 k-points): 8 s on 16 vCPUs (AMD EPYC).", "Our DFT code, r²SCAN single point with band energies (4 atoms, 256 k-points, bands at 4 k-points): 6 s on 4 vCPUs (AMD EPYC).", "Our DFT code, r²SCAN DFPT Γ-point phonons, permittivity and Born charges with their ground state (4 atoms, 196 k-points, further k-points of its own for the field's response): 27 s on 4 vCPUs (AMD EPYC).", "pydefect, finite-size charge corrections, 27 runs: 2 to 3 s each on 4 vCPUs, summing to 70 s.", "Its runs, timed or not, include those on the perfect crystal, and the semilocal search for the defect's structures."]}}